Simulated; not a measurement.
{"series": "A radical breaks one of a surface atom's bonds (the etchant: Br; the surface: Ge(100)-(2×1), with one Cl on each dimer atom; the site: 1; the atom's end groups at first: Cl; the atom that the radical attacks: the reacting one; the kind of bond: one to the solid; the earlier steps' gas: Cl₂)", "what_changes": "the number of earlier steps on that atom", "about": "These values are gathered from the members' own records, and the series may have further members that aren't given here. A pair of members is compared in the methods that have both. The methods disagree on it if two put it in opposite orders, each by more than any stated margin, and it's otherwise too close to tell if one is within that margin. Signs are counted likewise. A percentage is null where the mean size is within the margin. Agreement between methods doesn't show that they're right.", "quantities": [{"quantity": "the adsorption energy, in eV", "methods_and_checks": ["Plane-wave PAW DFT on slabs in the DFT code, with no zero-point terms. A learned potential proposed the structures, r²SCAN+rVV10 converged them, and any other method is a single point on those. For five abstractions of H from silanes and germane by H or Br atoms in the gas, whose measured activation energies are 0.03 to 0.22 eV, r²SCAN+rVV10 and HSE06-D3(BJ) gave no barrier, and CCSD(T) on r²SCAN+rVV10's paths was 67% too low, so all missed our mark. The highest step of one atom's removal didn't predict the measured activation energies of eight whole etches of Si and SiO₂, and missed our mark. Three of those, all by halogens or their atoms, had a stage for which no path to a stable product was found, and the other five were off by 0.8 eV on average (about 80%). RPBE has no dispersion term, so can put a state that dispersion binds, as it does a large adsorbed molecule, far too high. The methods' agreement is therefore also counted without it. A value “on a cluster” is a hybrid's on the slab, corrected to the named method on a cluster that is cut from it, and so isn't independent of that hybrid's."], "members": [{"member": "0, (*Ge)₂(*GeCl)GeCl, bond to *GeCl (a dimer bond)", "note": "Its own record lists a doubt. A search for the etchant's first reaction there has a record of its own.", "HSE06-D3(BJ)": -0.26, "rev-vdW-DF2": -0.43, "RPBE": 0.28, "ωB97M-V on a cluster": -0.18}, {"member": "1, (*Ge)₂GeCl₂, bond to *Ge (a back bond)", "note": "Its own record lists a doubt. One of its states has partly filled levels, and so no true spin state. Its layer is crowded, and the value includes that strain or its relief.", "r²SCAN+rVV10": -0.27, "HSE06-D3(BJ)": -0.24, "RPBE": -0.04, "ωB97M-V on a cluster": -0.21}, {"member": "2, (*Ge)GeCl₃, bond to *Ge (a back bond)", "note": "Its own record lists a doubt. Earlier steps left its group in a pit, and the value includes the relief of any strain there. Its layer is crowded, and the value includes that strain or its relief.", "r²SCAN+rVV10": -0.31, "HSE06-D3(BJ)": -0.28, "rev-vdW-DF2": -0.36, "RPBE": -0.02, "ωB97M-V on a cluster": -0.19}]}, {"quantity": "the reaction energy, in eV", "methods_and_checks": ["Plane-wave PAW DFT on slabs in the DFT code, with no zero-point terms. A learned potential proposed the structures, r²SCAN+rVV10 converged them, and any other method is a single point on those. For five abstractions of H from silanes and germane by H or Br atoms in the gas, whose measured activation energies are 0.03 to 0.22 eV, r²SCAN+rVV10 and HSE06-D3(BJ) gave no barrier, and CCSD(T) on r²SCAN+rVV10's paths was 67% too low, so all missed our mark. The highest step of one atom's removal didn't predict the measured activation energies of eight whole etches of Si and SiO₂, and missed our mark. Three of those, all by halogens or their atoms, had a stage for which no path to a stable product was found, and the other five were off by 0.8 eV on average (about 80%). RPBE has no dispersion term, so can put a state that dispersion binds, as it does a large adsorbed molecule, far too high. The methods' agreement is therefore also counted without it. A value “on a cluster” is a hybrid's on the slab, corrected to the named method on a cluster that is cut from it, and so isn't independent of that hybrid's."], "members": [{"member": "0, (*Ge)₂(*GeCl)GeCl, bond to *GeCl (a dimer bond)", "note": "Its own record lists a doubt. A search for the etchant's first reaction there has a record of its own.", "r²SCAN+rVV10": -1.33, "HSE06-D3(BJ)": -1.27, "rev-vdW-DF2": -1.33, "RPBE": -0.45, "ωB97M-V on a cluster": -1.18}, {"member": "1, (*Ge)₂GeCl₂, bond to *Ge (a back bond)", "note": "Its own record lists a doubt. One of its states has partly filled levels, and so no true spin state. Its layer is crowded, and the value includes that strain or its relief.", "r²SCAN+rVV10": -1.8, "HSE06-D3(BJ)": -1.75, "rev-vdW-DF2": -1.72, "RPBE": -1.11}, {"member": "2, (*Ge)GeCl₃, bond to *Ge (a back bond)", "note": "Its own record lists a doubt. Earlier steps left its group in a pit, and the value includes the relief of any strain there. Its layer is crowded, and the value includes that strain or its relief.", "r²SCAN+rVV10": -2.71, "HSE06-D3(BJ)": -2.56, "rev-vdW-DF2": -2.66, "RPBE": -4.25}], "agreement": {"margin": 0.03, "all methods but RPBE and ωB97M-V on a cluster": {"on_each_member's_sign": {"agree": 3, "disagree": 0}, "on_each_pair's_order": {"agree": 3, "disagree": 0}}, "all methods": {"on_each_member's_sign": {"agree": 3, "disagree": 0}, "on_each_pair's_order": {"agree": 3, "disagree": 0}}, "HSE06-D3(BJ) against r²SCAN+rVV10": {"on_each_member's_sign": {"agree": 3, "disagree": 0}, "on_each_pair's_order": {"agree": 3, "disagree": 0}, "mean_difference": 0.0867, "mean_absolute_difference_as_percent_of_the_mean_size": 4.5, "mean_absolute_difference_in_changes_between_members_as_percent_of_their_mean_size": 7.2}, "rev-vdW-DF2 against r²SCAN+rVV10": {"on_each_member's_sign": {"agree": 3, "disagree": 0}, "on_each_pair's_order": {"agree": 3, "disagree": 0}, "mean_difference": 0.0433, "mean_absolute_difference_as_percent_of_the_mean_size": 2.2, "mean_absolute_difference_in_changes_between_members_as_percent_of_their_mean_size": 5.8}, "RPBE against r²SCAN+rVV10": {"on_each_member's_sign": {"agree": 3, "disagree": 0}, "on_each_pair's_order": {"agree": 3, "disagree": 0}, "mean_difference": 0.01, "mean_absolute_difference_as_percent_of_the_mean_size": 53.3, "mean_absolute_difference_in_changes_between_members_as_percent_of_their_mean_size": 175.4}}}]}